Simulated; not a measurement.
{"formula": "PdTeI", "space_group": "P4_2/mmc", "property": "phonon-limited electrical resistivity", "method": {"name": "Harmonic phonons and their coupling to the electrons by linear response in r²SCAN, without spin–orbit coupling, and then the Boltzmann equation, whose result our own script scales to the converged plasma energy", "program": "dft", "known_error": "In our tests it gave 0.35 to 1.6 times the measured resistivities of 37 compounds, and typically 0.85 times."}, "notes": ["The mesh of phonons stands for a supercell 11 Å wide. The electrons' smearing of 0.4 eV, with which the phonons were calculated, can hide a weak charge-density wave. For the sums over the Fermi surface, the phonons and their coupling were interpolated onto a much denser mesh.", "The resistivity that is given without an axis is the inverse of the conductivity's mean over directions, the mean free path is a mean too, and the plasma energy a root mean square.", "In our tests on 20 superconductors, λ in r²SCAN was typically 1.5 times the value inferred from experiment."], "caution": "Some of these results are doubtful; see the notes after them.", "structure": {"cell": {"a": 7.873, "c": 5.675}, "sites": [["Pd", "4j", 0.2504, 0, 0], ["Te", "4l", 0.2171, 0, 0.5], ["I", "4k", 0.2418, 0.5, 0.5]], "relaxed_in": "r²SCAN+rVV10", "starting_structure": "a calculated one from the Materials Project"}, "values": {"resistivity_300K_microohm_cm": 69, "resistivity_by_axis_300K_microohm_cm": {"a": 350, "c": 26}, "resistivity_rise_300K_percent_per_K": 0.34, "resistivity_77K_microohm_cm": 16, "resistivity_of_8nm_wire_along_best_of_three_axes_300K_microohm_cm": 28, "current_weighted_mean_free_path_300K_nm": 5.4, "drude_lifetime_300K_fs": 4.6, "electronic_thermal_conductivity_by_wiedemann_franz_300K_W_per_m_K": 11, "plasma_energy_eV": 3.9, "plasma_energy_by_axis_eV": {"a": 1.1, "c": 6.7}, "root_mean_square_fermi_speed_1e6_m_per_s": 0.85, "states_of_both_spins_at_fermi_level_per_eV_per_atom": 0.25, "electron_phonon_coupling_lambda": 0.59, "transport_electron_phonon_coupling": 0.95, "phonon_energy_below_which_half_of_the_transport_coupling_lies_meV": 6.1, "phonon_energy_below_which_half_of_the_resistivity_at_77K_lies_meV": 6.0}, "ground_state": {"method": "r²SCAN+rVV10", "program": "dft", "energy_above_hull_meV_per_atom": 0, "magnetic_order": "none"}, "notes_on_the_results": {"notes": ["A separate calculation in PBEsol, with spin–orbit coupling, gave 45 μΩ cm at 300 K, so either value may be well off.", "The values aren't for the structure given, but for the one to which it relaxes again in r²SCAN without dispersion forces, where its volume is 3.5% larger.", "The density of states is averaged over much less than 0.1 eV, and a mean over that range differs from it.", "In μΩ cm, the resistivity is 1207 times the transport coupling, λ_tr, over the square of the plasma energy in eV, times 0.99 for how fully 300 K excites the phonons, and times 0.95 for the rest: the current favours the states that scatter least, and the bands change within kT of the Fermi level. The rise with temperature and the value at 77 K are by Ziman's formula, which at 77 K lay 10 to 80% above the full Boltzmann equation in our tests.", "The wire is a square one along c, the best of three directions at right angles, whose walls scatter every electron diffusely. Wires in other directions may differ: in our two tests on cubic metals, they gave up to 7% more in NiAl, and about twice as much in ReO₃.", "The mean free path isn't scaled to the converged plasma energy, and its convergence with the mesh for the Fermi surface wasn't checked. With an eighth of the points on the mesh for the Fermi surface, the resistivity comes out within 1%, and changes by up to 2% along single directions, and the wire's differs by 1%. The full mesh's density of states is within 3% of the converged one. The phonons' own mesh wasn't refined. At q = (0, 0, 0.5), q = (0.5, 0, 0) and q = (0.5, 0.5, 0.5) in the reciprocal axes of the cell that is given, where a distortion would double the primitive cell, the phonons are merely interpolated, so an instability there could be missed."]}, "run_times": {"this_property": ["r²SCAN single point, 2 runs (12 atoms): 15 s (24 k-points) and 48 s (250 k-points) on 4 vCPUs (Intel Xeon).", "r²SCAN relaxation, 2 runs (12 atoms): 20 s (175 k-points, 6 steps) and 22 s (250 k-points, 5 steps) on 16 vCPUs (Intel Xeon).", "r²SCAN DFPT electron–phonon coupling with its ground state, Boltzmann resistivity and Eliashberg equations (12 atoms, 108 k-points, 4-point q-mesh, 2,048-point fine k- and q-mesh): 73 min on 60 vCPUs (Intel Xeon).", "Together these used 73 vCPU-hours."]}}